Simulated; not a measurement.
{"formula": "Ba2IrF8", "space_group": "C2/m", "property": "band gap and magnetic moments under pressure", "method": {"name": "r²SCAN, from cells of slightly less and more volume with the shape and atoms relaxed, at 0 K", "program": "dft", "known_error": "In our tests of r²SCAN on nine mostly stiff crystals without moments, the gap's dE/d ln V was on average 1.0 eV from the measured one and its dE/dP 7 meV per GPa, though a soft crystal's error per GPa can be many times that, and those tests say nothing of a magnet's slopes."}, "notes": ["The slopes leave out spin–orbit coupling, which can change them.", "The remaining notes are on the crystal's structure and ground state.", "The magnetic orders were compared without spin–orbit coupling, which is strong on Ir, and can change which is lowest.", "r²SCAN can choose the wrong magnetic order, or give one to a crystal that really has none."], "caution": "Some of these results are doubtful; see the notes after them.", "values": {"gap_slope_with_pressure_meV_per_GPa": null, "gap_slope_with_log_volume_eV": null, "least_direct_gap_slope_with_log_volume_eV": null, "log_moment_slope_with_log_volume": null, "hydrostatic_bulk_modulus_GPa": null}, "structure": {"cell": {"a": 10.709, "b": 8.011, "c": 4.929, "beta": 109.76}, "sites": [["Ba", "4i", 0.3355, 0, 0.6393], ["Ir", "2a", 0, 0, 0], ["F", "4i", 0.1099, 0, 0.765], ["F", "4i", 0.411, 0, 0.1932], ["F", "8j", 0.1195, 0.1693, 0.2427]], "relaxed_in": "r²SCAN", "starting_structure": "a calculated one from the Alexandria database"}, "ground_state": {"method": "r²SCAN", "program": "dft", "energy_above_hull_meV_per_atom": 49, "band_gap_eV": 0.56, "band_gap_with_spin_orbit_eV": 0.51, "magnetic_order": "antiferromagnetic"}, "notes_on_the_results": {"notes": ["Under pressure the cell has a strain that costs next to nothing, so no slope is given.", "A small strain leads to a lower energy, so the structure may be unstable, and these results are for it with its symmetry kept.", "The remaining notes are on the crystal's structure and ground state.", "Without a U, the gap in r²SCAN of a compound with moments on an open d shell can be several times too narrow."]}, "run_times": {"this_property": ["r²SCAN relaxation in a fixed cell, 7 runs (22 atoms, 112 k-points, spin-polarised): from 1.9 min (8 steps) to 3.3 min (10 steps) on 16 vCPUs (AMD EPYC), summing to 18 min."]}}